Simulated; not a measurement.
{"formula": "YRh2In5", "space_group": "Immm", "property": "electric field gradients and quadrupole couplings", "method": {"name": "r²SCAN", "program": "dft", "known_error": "In our tests on 74 crystals, 83 quadrupole couplings of various elements lay typically 10% from the measured ones, and within 25% four times in five, though small ones can be far off."}, "notes": ["The gradients are for atoms at rest. Vzz is the tensor's principal value of largest size. A coupling is the size of eQVzz/h, for the isotope's tabulated quadrupole moment Q (Stone, IAEA, INDC(NDS)-0833, 2021). A site's number counts its element's sites in the structure's order.", "Spin–orbit coupling is left out, which can move the gradients at and beside In. In our tests it moved some heavy elements' by next to nothing, and Bi's in Bi₂Se₃ by over half."], "caution": "Some of these results are doubtful; see the notes after them.", "structure": {"cell": {"a": 4.003, "b": 8.349, "c": 10.352}, "sites": [["Y", "2a", 0, 0, 0], ["Rh", "4j", 0.5, 0, 0.2411], ["In", "2d", 0.5, 0, 0.5], ["In", "8l", 0, 0.1973, 0.3477]], "relaxed_in": "r²SCAN", "starting_structure": "a guess, made by putting other elements into a known structure and scaling its cell"}, "values": {"sites": {"Y": {"Vzz_1e21_V_per_m2": 11.6, "asymmetry": 0.41}, "Rh": {"Vzz_1e21_V_per_m2": 4.54, "asymmetry": 0.2}, "In1": {"Vzz_1e21_V_per_m2": -20.5, "asymmetry": 0.0, "Vzz_axis": "along c (towards a neighbouring Rh)", "isotope": "115In", "quadrupole_coupling_size_MHz": 382, "highest_NQR_line_MHz": 63.7}, "In2": {"Vzz_1e21_V_per_m2": -9.27, "asymmetry": 0.17, "Vzz_axis": "along b", "isotope": "115In", "quadrupole_coupling_size_MHz": 173, "highest_NQR_line_MHz": 28.8}}}, "ground_state": {"method": "r²SCAN", "program": "dft", "energy_above_hull_meV_per_atom": 114, "magnetic_order": "none"}, "notes_on_the_results": {"notes": ["By Löwdin's projections, In1's p orbital along the axis of Vzz holds 0.81 electrons, and the two across it 0.63 each on average; In2's p orbital along the axis of Vzz holds 0.77 electrons, and the two across it 0.67 each on average. These counts move charge from anions to cations, so they compare only between sites with like neighbours, and to about 0.03 electron. In our tests an imbalance of under 0.2 electron followed the gradient poorly.", "At Y and Rh, a coarser mesh of k-points may change the gradient by up to a quarter, or by 0.04 × 10²¹ V/m² where it is small."]}, "run_times": {"this_property": ["r²SCAN single point with electric field gradients, 2 runs (8 atoms): 9 s (1,080 k-points) and 18 s (2,304 k-points) on 16 vCPUs (AMD EPYC).", "r²SCAN single point (8 atoms, 576 k-points): 44 s on 4 vCPUs (Intel Xeon).", "Together these used 10 vCPU-minutes."]}}